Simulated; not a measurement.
{"material": "hydrogenated amorphous silicon, with 10% H", "defect": "Al in place of Si", "method": "These results are calculated by density functional theory, in the hybrid HSE06 unless a key names another functional. The film is modelled by 6 periodic cells, with no surface, which were chosen from 20 for a low energy, a wide gap and few dangling bonds. First learned NEP potentials quenched them from the melt at about 20 K/ps and a chosen density, with springs against gas molecules, and the learned PET-MAD-S 1.6 annealed those. r²SCAN then aged each by keeping whichever of over 100 local disturbances lowered it, and r²SCAN+rVV10 relaxed it to zero stress. Plain r²SCAN then relaxed its atoms once more. Each site is a random Si atom of a cell. The film only relaxes about the defect, and isn't melted or annealed with it, so an impurity that was there during growth may be bonded otherwise. A plane-wave PAW code relaxed each charge at fixed volume and spin, first in r²SCAN (500 eV) from distorted starts and from the neighbouring charges' structures, and then in HSE06 (450 eV) from the best of those, at Γ. Spin–orbit coupling and zero-point motion are left out. Charged cells have Kumagai and Oba's correction, and vertical levels that of Gake et al., both in our own code, with the film's dielectric constants from perturbation theory in r²SCAN, at Γ in one to three of its cells.", "known_error": "The cell's size and the search weren't tested for this film. In oxides and nitrides each moved a site's level in HSE06 by about 0.2 eV. Three of its six cells have a three-fold Si of their own, and HSE06 gaps about 0.35 eV narrower. A state with no unpaired electron may hold its pair away from any added defect.", "check_against_measurements": "Only one quantity was checked in this film. In HSE06, the U of the dangling bond that an H vacancy leaves was 0.15 eV, with a standard deviation of 0.24 over four sites, against about 0.3 from spin resonance.", "definitions": "A level is the Fermi level at which two relaxed charges are equal in energy, whatever barrier lies between them. A vertical level keeps the atoms of its first charge, and has no attraction between electron and hole. Each method's edges are its own highest filled and lowest empty levels of the same cell with nothing added. They can be tail states, and they and the film's own traps can lie on the miscoordinated atoms that a fast quench leaves. U is the level at which a charge gains an electron less that at which it loses one. It is given only at sites where every carrier is on or beside the defect, and the spin on the Al changes in both steps with no bond between anions made or broken, so its mean needn't be the difference of the mean levels. A carrier counts as spread if under about half of it lies in a sphere of 15 atoms' volume. So small a cell can't hold a shallow, hydrogen-like state. A state with no unpaired electron is spin-restricted. Each method has its own state of each charge, which is the lowest that it found, except that one with a spread carrier has to be 0.7 eV lower to count, and one with a carrier trapped elsewhere 0.5 eV. Charges that weren't tried can be lower, as the film itself can trap further carriers. A bond is any contact within 0.45 Å of the covalent radii's sum that no third atom bridges at over 80°. Formation energies have the Fermi level at the method's own valence edge, and exchange atoms with fcc Al and Si. They leave out what the glass itself gained, where undoing the defect shows a gain. An atom's spin or share is that in its Voronoi cell.", "charges_tried": ["0", "−1"], "site": "6 of 6", "place_angstrom": [6.18, 10.37, 12.0], "bonds_of_the_Si_that_was_there_in_r2scan": "H at 1.49, Si at 2.32, Si at 2.34, Si at 2.35 Å", "the_host_cells_atoms_by_number_of_bonds_in_r2scan": {"H": {"1": 12}, "Si": {"3": 1, "4": 106, "5": 1}}, "structure_before_relaxing_made_from_the_r2scan_host": {"lattice_angstrom": [[13.174, 0.155, 0.057], [0.155, 13.346, 0.019], [0.055, 0.02, 13.402]], "positions_angstrom": {"H1": [8.73, 8.88, 10.59], "H2": [8.87, 8.3, 12.71], "H3": [8.32, 7.28, 2.36], "H4": [7.43, 6.18, 13.3], "H5": [7.89, 8.59, 5.2], "H6": [0.98, 7.76, 1.37], "H7": [7.58, 9.96, 12.25], "H8": [3.01, 10.87, 12.36], "H9": [6.79, 5.69, 2.52], "H10": [5.82, 7.02, 4.02], "H11": [2.49, 8.46, 10.81], "H12": [2.78, 8.41, 13.2], "Si13": [1.88, 12.09, 1.25], "Si14": [10.55, 8.74, 6.7], "Si15": [13.14, 8.97, 1.74], "Si16": [7.69, 12.58, 4.71], "Si17": [10.42, 6.72, 9.71], "Si18": [1.54, 11.59, 7.45], "Si19": [0.99, 12.81, 3.34], "Si20": [7.67, 11.09, 8.77], "Si21": [6.32, 5.32, 6.78], "Si22": [9.01, 3.69, 9.02], "Si23": [6.69, 1.32, 7.32], "Si24": [13.17, 11.46, 11.58], "Si25": [10.06, 4.46, 5.53], "Si26": [3.15, 5.51, 7.94], "Si27": [11.24, 10.53, 8.08], "Si28": [7.65, 0.56, 11.1], "Si29": [2.85, 9.49, 3.86], "Si30": [5.3, 3.14, 10.08], "Si31": [10.68, 4.52, 12.84], "Si32": [7.09, 2.95, 4.15], "Si33": [2.26, 7.64, 12.03], "Si34": [6.87, 4.23, 2.22], "Si35": [10.9, 12.19, 3.41], "Si36": [2.24, 4.61, 9.88], "Si37": [1.93, 2.17, 6.88], "Si38": [13.14, 2.56, 1.49], "Si39": [4.27, 9.52, 8.78], "Si40": [5.83, 10.72, 7.46], "Si41": [11.52, 8.32, 11.04], "Si42": [4.49, 3.59, 2.11], "Si43": [10.53, 0.31, 7.57], "Si44": [9.77, 1.71, 1.45], "Si45": [4.92, 6.3, 4.97], "Si46": [9.73, 11.33, 13.2], "Si47": [5.14, 13.08, 7.1], "Si48": [2.95, 7.93, 7.69], "Si49": [0.96, 9.14, 7.93], "Si50": [4.59, 12.89, 9.36], "Si51": [9.67, 7.37, 2.99], "Si52": [5.85, 11.39, 5.35], "Si53": [5.68, 8.69, 10.43], "Si54": [9.24, 8.98, 4.67], "Si55": [0.37, 3.09, 5.34], "Si56": [12.61, 4.79, 2.22], "Si57": [11.0, 2.46, 8.43], "Si58": [12.72, 3.58, 11.79], "Si59": [3.47, 4.63, 4.01], "Si60": [8.59, 5.34, 7.17], "Si61": [10.63, 1.2, 3.54], "Si62": [3.6, 1.51, 10.2], "Si63": [0.85, 7.13, 5.0], "Si64": [10.15, 9.06, 12.82], "Si65": [4.02, 11.46, 3.97], "Si66": [12.7, 9.91, 9.81], "Si67": [12.63, 1.98, 10.1], "Si68": [1.59, 2.62, 13.06], "Si69": [13.69, 9.41, 3.95], "Si70": [12.03, 13.56, 11.52], "Si71": [11.06, 8.08, 1.29], "Si72": [5.76, 3.46, 12.36], "Si73": [3.56, 3.71, 6.2], "Si74": [3.62, 3.96, 13.35], "Si75": [7.17, 5.39, 12.06], "Si76": [13.22, 7.11, 12.03], "Si77": [7.28, 2.12, 9.4], "Si78": [12.94, 1.68, 3.65], "Si79": [2.9, 11.36, 9.37], "Si80": [4.36, 1.19, 2.47], "Si81": [9.23, 3.97, 1.45], "Si82": [6.54, 0.88, 3.3], "Si83": [5.48, 6.43, 10.84], "Si84": [0.14, 5.27, 10.39], "Si85": [12.21, 5.84, 8.41], "Si86": [6.47, 12.11, 10.48], "Si87": [1.67, 2.36, 9.22], "Si88": [8.88, 11.04, 3.46], "Si89": [5.52, 11.24, 0.67], "Si90": [13.3, 10.91, 0.49], "Si91": [3.43, 5.64, 11.72], "Si92": [5.86, 3.16, 6.13], "Si93": [11.67, 1.0, 0.33], "Si94": [8.63, 0.59, 6.25], "Si95": [9.07, 7.48, 8.01], "Si96": [5.25, 5.21, 8.87], "Si97": [11.99, 6.16, 0.4], "Si98": [2.23, 11.85, 11.53], "Si99": [10.42, 5.12, 3.25], "Si100": [2.76, 0.04, 6.35], "Si101": [3.05, 13.51, 4.07], "Si102": [9.77, 12.04, 9.02], "Si103": [1.05, 4.98, 3.95], "Si104": [7.88, 11.57, 1.32], "Si105": [12.46, 12.14, 6.9], "Si106": [-0.39, 11.35, 4.59], "Si107": [11.88, 4.01, 6.9], "Si108": [9.2, 2.4, 4.94], "Si109": [4.51, 0.14, 0.34], "Si110": [2.75, 0.63, 12.3], "Si111": [7.8, 8.87, 9.42], "Si112": [9.29, 5.05, 10.97], "Si113": [9.83, 12.73, 11.27], "Si114": [3.63, 10.54, 1.87], "Si115": [6.5, 1.32, 12.99], "Si116": [11.47, 12.14, 1.14], "Si117": [7.77, 0.58, 1.36], "Si118": [3.15, 7.77, 5.4], "Si119": [12.69, 7.69, 6.96], "Al120": [6.18, 10.37, 12.0]}}, "gap_in_hse06_ev": 1.22, "gap_in_r2scan_ev": 0.88, "levels": [{"charges": "0/−1", "above_valence_edge_in_hse06_ev": 0.39, "below_conduction_edge_in_hse06_ev": 0.83, "above_valence_edge_in_r2scan_ev": 0.25, "notes_on_hse06": ["Here a carrier lies mainly on the film's atoms beyond the defect's first neighbours at charge 0, in a trap that the film has anyway or that the defect made."]}], "states_in_hse06": [{"charge": "0", "unpaired_electrons": 1, "carriers": "some trapped elsewhere in the film", "lowest_of_the_charges_tried_at_fermi_levels": "below 0.39 eV", "formation_energy_in_r2scan_ev": 0.97, "bonds_of_the_added_Al": "H at 1.62, Si at 2.38, Si at 2.40, Si at 2.41 Å", "atoms_with_most_spin": [{"atom": "Si13", "spin": 0.49, "from_the_added_atom_angstrom": 5.4, "bonds": "Si at 2.34, Si at 2.37, Si at 2.40 Å"}], "other_minima": [{"uncorrected_energy_over_this_in_hse06_ev": 0.23, "unpaired_electrons": 1}], "unpaired_electrons_tried_in_either_method": [1], "starts": {"HSE06": 3, "r²SCAN": 11}, "largest_force_ev_per_angstrom": 0.033, "relaxed_positions_of_atoms_that_moved_over_0.15_angstrom": {"H7": [7.93, 10.19, 12.14], "Si13": [1.84, 11.88, 1.41], "Al120": [6.32, 10.31, 12.07]}}, {"charge": "−1", "unpaired_electrons": 0, "lowest_of_the_charges_tried_at_fermi_levels": "above 0.39 eV", "formation_energy_in_r2scan_ev": 1.22, "correction_included_in_hse06_ev": 0.12, "bonds_of_the_added_Al": "H at 1.61, Si at 2.39, Si at 2.40, Si at 2.42 Å", "unpaired_electrons_tried_in_either_method": [0], "starts": {"HSE06": 1, "r²SCAN": 11}, "largest_force_ev_per_angstrom": 0.029, "relaxed_positions_of_atoms_that_moved_over_0.15_angstrom": {"H7": [7.91, 10.16, 12.14], "Al120": [6.31, 10.34, 12.07]}}], "converged_relaxations_on_16_vcpus": {"HSE06": {"count": 4, "median_seconds": 160, "longest_seconds": 195}, "r²SCAN": {"count": 22, "median_seconds": 32, "longest_seconds": 65}}}